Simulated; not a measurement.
{"material": "amorphous SiO₂/largely crystalline HfO₂ with an oxide layer of 50% Ga and 50% Nb", "family": "dipole layers between amorphous silica and largely crystalline hafnia", "design": {"dopant": "Ga", "codopant": "Nb", "share": 50}, "added_cations_1e14_per_cm2": {"Ga": 3.63, "Nb": 3.63}, "method": "Learned potentials made this structure. NEP89 quenched the two films, and PET-MAD relaxed them, and then, with every mass set to 25 u, melted the middle of the stack at 5000 K, held it at 3200 K for 4.5 ps, cooled it to 1400 K in 9 ps and then to 100 K, and relaxed it. r²SCAN at 500 eV (PAW, Γ point, dipole correction) then relaxed it for up to 12 steps, towards 0.12 eV/Å. Atoms tagged 0 stayed where the potentials put them, and those tagged 2 moved as one body. The undoped stacks' and crystalline oxides' values were calculated beforehand in the DFT code, with the same PAW files. A threshold shift is the vacuum step of a blank, which is the same stack with a layer of HfO₂, less this stack's.", "check_against_measurements": "This method missed its check: for six elements, differences between mean shifts were 0.32 V off, where 0.25 was allowed and predicting no change gives 0.44. That supports a large change's direction, and not its size. The other quantities are unchecked. No measured shift was compared for Ga. No measured shift was compared for Nb.", "limits": "There is no silicon channel, gate metal or fixed charge, and the layer was put at the interface by hand. The potentials have no explicit long-range electrostatics. PET-MAD's energies favour large dipoles more than r²SCAN's do, so it probably exaggerates differences between layers. The slab's free faces can set its gap. The melt's height is fixed by an assumed volume for each oxide, which the added thickness mostly repeats.", "note": "This is one small glass. Its step scatters from glass to glass by 0.6 to 1.2 V, depending on the layer, so only the mean of many is a prediction. A state's shares are as the DFT code divides it among the atoms, and another division would give other shares.", "zero_of_the_shifts": "The blank only adds HfO₂ to HfO₂, which should shift nothing, yet its vacuum step lies 0.26 ± 0.05 V from that of the stack with no layer, for an unknown cause. So the zero of these shifts is unsure by about that much, and those from the blank were mostly more negative than the measured ones. This layer's mean shift is negative from the blank and positive from the stack with no layer, so the calculation doesn't show which way it moves a threshold.", "threshold_shift_of_all_cells_V": {"mean": -0.053, "standard_error": 0.07, "cells": 127, "mean_from_the_stack_with_no_layer": 0.209}, "r2SCAN": {"vacuum_step_hafnia_less_silica_eV": -2.381, "slab_gap_eV": 3.04, "highest_filled_state_shares": {"Si": 0.02, "O": 0.96, "Hf": 0.01, "Nb": 0.01, "Ga": 0.0}, "lowest_empty_state_shares": {"Si": 0.0, "O": 0.33, "Hf": 0.09, "Nb": 0.58, "Ga": 0.0}, "threshold_shift_V": 0.902, "largest_force_left_eV_per_angstrom": 0.104, "dopants": {"Ga": {"effective_coordination_number": 4.18, "oxygen_bond_angstrom": 1.875, "share_of_its_oxygens_on_Si": 0.14, "share_of_its_oxygens_on_Hf": 0.71}, "Nb": {"effective_coordination_number": 4.6, "oxygen_bond_angstrom": 1.906, "share_of_its_oxygens_on_Si": 0.26, "share_of_its_oxygens_on_Hf": 0.63}}, "Si_O_Si_bridges": 43, "oxygens_on_one_Si": 10, "O_O_bonds": 0}, "structure_from_the_learned_potentials": {"cell_angstrom": [10.5, 10.5, 29.0], "elements": "Si O Si O O O O O O Si O O Si O O O Si O O O Si O O O Si O O O O O Si O Si Si Si Si Si Si O O O O O Si Si O O O Si O O Si O Si Si O O Si O Si O O O O Si O O O O O Si O O Hf O O O O O O O O Hf Hf O Hf O O Hf O O O O O O O O O Hf Hf Hf Hf Hf Hf Hf O Hf O O O O O Hf Hf Hf Hf O O O Hf O O O Hf O O O Hf O O O O O Hf Hf O O O O Hf O Hf O O O O O O Nb O O Nb O O O O Ga Ga O Ga Nb Ga O O O Nb O O", "tags": "001010011000010001111111000001010000111000110110110101100110010001101110211221221112112121212112221212111221111211212211222211222212122112121221111111111111111111111111", "positions_angstrom": [[4.132, 8.754, 5.802], [2.688, 8.373, 5.1], [0.401, 7.915, 14.867], [7.721, 10.191, 6.163], [8.211, 4.379, 15.832], [3.812, 10.216, 6.41], [1.936, 1.716, 5.92], [4.041, 3.025, 10.002], [3.544, 8.976, 12.236], [5.612, 3.394, 6.514], [0.353, 2.418, 8.01], [10.269, 0.332, 6.516], [8.254, 7.881, 8.337], [9.392, 3.017, 10.166], [8.756, 3.938, 7.772], [3.432, 5.638, 8.22], [9.342, 2.672, 8.604], [1.766, 2.403, 10.608], [3.102, 0.723, 13.313], [5.992, 1.467, 12.758], [3.384, 7.531, 11.57], [5.645, 5.157, 10.176], [8.113, 3.049, 12.532], [1.928, 6.972, 11.985], [0.407, 1.832, 6.472], [3.043, 1.366, 8.19], [9.001, 9.326, 8.32], [4.945, 4.82, 6.091], [0.233, 7.231, 5.422], [0.108, 8.446, 13.404], [9.237, 6.753, 5.86], [3.416, 7.681, 9.933], [8.638, 3.799, 6.146], [2.546, 6.866, 8.845], [3.883, 5.871, 6.665], [1.753, 7.31, 5.947], [0.822, 6.142, 11.149], [6.549, 2.827, 12.172], [3.363, 0.444, 10.614], [9.83, 2.774, 5.645], [2.514, 5.866, 5.77], [5.71, 3.415, 8.118], [0.938, 4.642, 11.626], [1.415, 3.177, 11.992], [7.04, 8.724, 5.944], [6.538, 2.742, 10.537], [0.095, 2.438, 12.554], [8.46, 1.379, 8.126], [5.492, 3.616, 9.674], [1.098, 10.25, 11.852], [4.424, 7.41, 6.69], [8.342, 7.25, 11.328], [5.634, 8.903, 5.14], [5.793, 5.593, 11.743], [9.252, 2.333, 11.638], [9.16, 6.843, 7.483], [8.917, 5.226, 5.432], [3.034, 1.789, 9.779], [7.891, 7.346, 9.781], [3.354, 1.25, 6.621], [6.888, 8.104, 7.466], [9.802, 6.582, 11.387], [7.098, 3.296, 5.849], [4.581, 2.198, 6.11], [8.854, 0.055, 7.276], [2.483, 3.361, 13.229], [8.976, 0.771, 11.402], [1.863, 7.658, 7.567], [7.203, 6.345, 12.049], [4.563, 6.568, 12.115], [2.709, 10.363, 12.001], [8.114, 7.74, 5.197], [9.189, 1.507, 23.846], [2.238, 8.905, 16.777], [3.552, 10.405, 17.549], [6.38, 1.505, 23.896], [9.19, 5.009, 23.843], [8.04, 4.828, 20.328], [1.45, 3.256, 22.084], [3.945, 8.506, 23.847], [1.982, 7.802, 15.131], [6.544, 2.749, 17.706], [6.816, 10.081, 19.406], [10.484, 10.254, 23.472], [7.444, 1.299, 15.903], [3.384, 3.352, 19.453], [3.94, 1.512, 23.842], [7.555, 1.444, 20.275], [7.818, 1.506, 22.373], [8.748, 10.226, 18.317], [3.981, 6.755, 21.887], [2.851, 1.53, 20.264], [9.196, 8.508, 23.846], [10.416, 1.509, 20.176], [6.75, 6.673, 19.095], [3.937, 5.009, 23.847], [6.379, 5.005, 23.897], [3.975, 3.263, 21.887], [6.89, 3.265, 19.634], [5.234, 6.756, 23.472], [5.18, 1.161, 17.01], [2.569, 5.007, 22.371], [10.214, 3.446, 19.948], [8.702, 6.751, 19.648], [5.008, 6.627, 19.822], [6.7, 3.256, 22.083], [10.487, 6.756, 23.468], [9.024, 6.678, 17.735], [8.819, 3.314, 18.546], [3.483, 4.928, 15.601], [3.9, 2.692, 17.719], [9.226, 3.255, 21.889], [8.22, 6.465, 16.028], [8.839, 10.23, 16.134], [7.817, 5.006, 22.372], [3.631, 10.254, 19.606], [9.229, 10.255, 21.888], [1.131, 5.007, 23.894], [2.634, 8.381, 20.221], [10.078, 10.128, 19.761], [1.13, 1.505, 23.9], [6.386, 8.508, 23.898], [6.704, 10.255, 22.08], [5.23, 3.256, 23.47], [9.87, 1.662, 16.733], [1.337, 3.194, 18.709], [6.705, 6.758, 22.086], [5.237, 10.254, 23.471], [1.453, 10.257, 22.084], [3.98, 10.253, 21.889], [5.181, 8.816, 19.786], [9.23, 6.758, 21.886], [2.574, 5.208, 20.253], [2.572, 8.507, 22.373], [2.566, 1.507, 22.373], [0.025, 8.088, 19.893], [1.655, 7.349, 17.869], [1.456, 6.758, 22.078], [0.147, 9.146, 16.03], [10.48, 3.255, 23.473], [0.046, 5.531, 19.77], [7.822, 8.506, 22.374], [1.137, 8.505, 23.895], [8.036, 8.658, 20.295], [5.238, 10.233, 15.279], [9.931, 6.656, 15.08], [9.292, 0.153, 14.178], [1.823, 2.287, 15.992], [3.058, 3.23, 15.04], [5.747, 4.202, 12.61], [1.172, 10.425, 18.353], [9.788, 9.945, 12.561], [1.238, 6.259, 9.594], [5.227, 4.34, 19.855], [4.087, 8.094, 16.496], [6.124, 6.689, 15.972], [5.875, 8.664, 16.1], [1.066, 1.694, 17.604], [5.251, 0.96, 19.262], [4.821, 0.767, 13.874], [8.273, 2.782, 16.721], [4.381, 6.255, 16.494], [7.805, 8.563, 15.722], [4.011, 6.087, 18.277], [6.33, 9.918, 17.495], [1.491, 6.838, 19.608], [4.631, 2.213, 15.191], [8.425, 8.725, 11.962]]}, "structure_after_r2SCAN": {"cell_angstrom": [10.5, 10.5, 29.0], "elements": "Si O Si O O O O O O Si O O Si O O O Si O O O Si O O O Si O O O O O Si O Si Si Si Si Si Si O O O O O Si Si O O O Si O O Si O Si Si O O Si O Si O O O O Si O O O O O Si O O Hf O O O O O O O O Hf Hf O Hf O O Hf O O O O O O O O O Hf Hf Hf Hf Hf Hf Hf O Hf O O O O O Hf Hf Hf Hf O O O Hf O O O Hf O O O Hf O O O O O Hf Hf O O O O Hf O Hf O O O O O O Nb O O Nb O O O O Ga Ga O Ga Nb Ga O O O Nb O O", "tags": "001010011000010001111111000001010000111000110110110101100110010001101110211221221112112121212112221212111221111211212211222211222212122112121221111111111111111111111111", "positions_angstrom": [[4.132, 8.754, 5.802], [2.688, 8.373, 5.1], [0.352, 7.588, 14.752], [7.721, 10.191, 6.163], [8.164, 4.035, 15.826], [3.812, 10.216, 6.41], [1.936, 1.716, 5.92], [4.028, 2.966, 10.031], [3.557, 8.877, 12.254], [5.612, 3.394, 6.514], [0.353, 2.418, 8.01], [10.269, 0.332, 6.516], [8.254, 7.881, 8.337], [9.374, 2.956, 10.18], [8.756, 3.938, 7.772], [3.432, 5.638, 8.22], [9.342, 2.672, 8.604], [1.763, 2.221, 10.622], [3.136, 0.626, 13.296], [5.982, 1.336, 12.748], [3.416, 7.429, 11.581], [5.656, 5.073, 10.189], [8.096, 2.895, 12.535], [1.984, 6.814, 11.99], [0.407, 1.832, 6.472], [3.043, 1.366, 8.19], [9.001, 9.326, 8.32], [4.945, 4.82, 6.091], [0.233, 7.231, 5.422], [0.18, 8.27, 13.337], [9.237, 6.753, 5.86], [3.433, 7.636, 9.953], [8.638, 3.799, 6.146], [2.546, 6.866, 8.845], [3.883, 5.871, 6.665], [1.753, 7.31, 5.947], [0.857, 6.035, 11.126], [6.536, 2.698, 12.16], [3.426, 0.347, 10.597], [9.83, 2.774, 5.645], [2.514, 5.866, 5.77], [5.71, 3.415, 8.118], [1.02, 4.514, 11.511], [1.418, 3.056, 11.967], [7.04, 8.724, 5.944], [6.517, 2.637, 10.526], [0.081, 2.374, 12.554], [8.46, 1.379, 8.126], [5.482, 3.542, 9.675], [1.141, 10.132, 11.818], [4.424, 7.41, 6.69], [8.377, 7.12, 11.31], [5.634, 8.903, 5.14], [5.822, 5.487, 11.751], [9.251, 2.221, 11.628], [9.16, 6.843, 7.483], [8.917, 5.226, 5.432], [3.058, 1.702, 9.784], [7.928, 7.289, 9.773], [3.354, 1.25, 6.621], [6.888, 8.104, 7.466], [9.826, 6.43, 11.391], [7.098, 3.296, 5.849], [4.581, 2.198, 6.11], [8.854, 0.055, 7.276], [2.48, 3.204, 13.21], [9.023, 0.652, 11.398], [1.863, 7.658, 7.567], [7.242, 6.22, 12.043], [4.617, 6.492, 12.131], [2.744, 10.268, 11.973], [8.114, 7.74, 5.197], [9.211, 1.021, 23.812], [2.155, 8.497, 16.731], [3.503, 9.975, 17.566], [6.402, 1.019, 23.862], [9.212, 4.524, 23.809], [8.07, 4.345, 20.299], [1.472, 2.77, 22.05], [3.968, 8.02, 23.813], [1.904, 7.368, 15.103], [6.525, 2.295, 17.681], [6.829, 9.622, 19.344], [10.506, 9.768, 23.438], [7.414, 0.914, 15.835], [3.356, 2.863, 19.474], [3.962, 1.026, 23.808], [7.566, 0.982, 20.247], [7.84, 1.021, 22.339], [8.709, 9.783, 18.248], [4.004, 6.269, 21.853], [2.832, 1.022, 20.245], [9.218, 8.022, 23.812], [10.39, 1.042, 20.106], [6.766, 6.161, 19.067], [3.96, 4.524, 23.813], [6.401, 4.519, 23.863], [3.997, 2.777, 21.853], [6.876, 2.796, 19.6], [5.256, 6.27, 23.438], [5.122, 0.75, 16.99], [2.591, 4.522, 22.337], [10.178, 2.984, 19.891], [8.719, 6.289, 19.572], [5.032, 6.173, 19.805], [6.722, 2.771, 22.049], [10.509, 6.27, 23.434], [9.005, 6.361, 17.65], [8.779, 2.869, 18.498], [3.42, 4.53, 15.669], [3.88, 2.231, 17.757], [9.248, 2.769, 21.855], [8.171, 6.118, 15.951], [8.81, 9.855, 16.061], [7.839, 4.521, 22.338], [3.679, 9.769, 19.594], [9.251, 9.769, 21.854], [1.153, 4.521, 23.86], [2.66, 7.912, 20.188], [10.063, 9.664, 19.671], [1.152, 1.02, 23.866], [6.409, 8.022, 23.864], [6.726, 9.77, 22.046], [5.252, 2.771, 23.436], [9.832, 1.289, 16.688], [1.323, 2.731, 18.689], [6.727, 6.272, 22.052], [5.259, 9.769, 23.437], [1.476, 9.771, 22.05], [4.002, 9.767, 21.856], [5.233, 8.344, 19.783], [9.252, 6.272, 21.852], [2.564, 4.72, 20.222], [2.595, 8.022, 22.339], [2.588, 1.021, 22.339], [0.062, 7.632, 19.862], [1.609, 6.909, 17.807], [1.478, 6.272, 22.044], [0.096, 8.772, 15.959], [10.502, 2.769, 23.439], [0.05, 5.077, 19.659], [7.844, 8.021, 22.34], [1.159, 8.019, 23.862], [8.062, 8.193, 20.24], [5.168, 9.903, 15.224], [9.812, 6.371, 14.898], [9.339, -0.073, 14.17], [1.831, 1.882, 15.95], [3.032, 2.874, 14.995], [5.764, 4.09, 12.612], [1.072, 9.977, 18.23], [9.839, 9.795, 12.53], [1.229, 6.269, 9.58], [5.211, 3.88, 19.817], [4.027, 7.732, 16.412], [6.076, 6.324, 15.951], [5.813, 8.303, 16.0], [1.039, 1.273, 17.532], [5.264, 0.498, 19.269], [4.869, 0.537, 13.856], [8.228, 2.394, 16.655], [4.327, 5.907, 16.478], [7.739, 8.225, 15.613], [3.972, 5.774, 18.276], [6.261, 9.493, 17.451], [1.515, 6.376, 19.536], [4.645, 1.916, 15.218], [8.467, 8.592, 11.954]]}, "run_times": ["melt and quench of 2 cells with the learned potential PET-MAD, 64 runs (168 atoms): 3,096 to 5,842 s each on 4 vCPUs (AMD EPYC, Intel Xeon).", "r²SCAN relaxation, 127 runs (168 atoms): 116 to 860 s each on 16 vCPUs (AMD EPYC, Intel Xeon).", "HSE06 single point, 4 runs (168 atoms): 423 to 811 s each on 16 vCPUs (AMD EPYC, Intel Xeon)."]}